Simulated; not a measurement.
{"formula": "ScInTe3", "space_group": "Cmc2_1", "property": "spontaneous polarisation and its reversal", "method": {"name": "r²SCAN+rVV10, with a search for a non-polar structure from which the Berry phase could be followed, at 0 K", "program": "The DFT code, with our own scripts for that search", "known_error": "The error of these figures isn't known, since our tests against measurement counted no such run."}, "notes": ["Of three far references that were found, DFT was given only the two that a learned potential, PET-OMat, chose after relaxing each itself. No value here is the potential's.", "The search can miss a real ferroelectric, as in our tests it did NaNO₂, which reverses by turning its groups.", "The values leave out spin–orbit coupling.", "The remaining notes are on the crystal's structure and ground state.", "Without spin–orbit coupling, a narrow gap in r²SCAN+rVV10 of a compound of Sb, Te, Hg or Tl can be too wide as well as too narrow.", "With spin–orbit coupling a gap in r²SCAN+rVV10 is usually too narrow, so it needn't be nearer the real one than the gap without."], "caution": "Some of these results are doubtful; see the notes after them.", "values": {"spontaneous_polarisation_μC_per_cm2": null, "switching_barrier_upper_bound_meV_per_atom": null, "polar_well_depth_upper_bound_meV_per_atom": null, "ideal_switching_field_upper_bound_MV_per_cm": null}, "structure": {"cell": {"a": 4.281, "b": 21.829, "c": 7.065}, "sites": [["Sc", "4a", 0, 0.1675, 0], ["In", "4a", 0, 0.3809, 0.0804], ["Te", "4a", 0, 0.0582, 0.7542], ["Te", "4a", 0, 0.2683, 0.2816], ["Te", "4a", 0, 0.3964, 0.695]], "relaxed_in": "r²SCAN+rVV10", "starting_structure": "a calculated one from the Alexandria database"}, "ground_state": {"method": "r²SCAN+rVV10", "program": "dft", "energy_above_hull_meV_per_atom": 18, "magnetic_order": "none"}, "notes_on_the_results": {"notes": ["This run failed a check, so its figures are only in these notes, as calculated, and aren't given as values. The non-polar structure that was found is so distant that, without a firm path to it, it says little of the polar well.", "No polarisation or barrier is given. The reference is a non-polar structure halfway to the reversed crystal, but it has no gap, or one under 0.15 eV, in r²SCAN+rVV10 (whose gaps are usually too narrow). Each atom is taken straight to a nearby place of its kind in the reversed copy, so routes on which a group turns far, and most on which layers slide, aren't tried.", "Relaxed with its symmetry held, the reference has space group C2/c, and came out 264 meV per atom above the crystal.", "With its own axes and origin, it has a = 4 Å, b = 22.26 Å, c = 7.713 Å and beta = 102.1°, with Sc at 4e (0, 0.1015, 0.25), In at 4e (0, 0.9004, 0.25), Te at 4a (0, 0, 0) and Te at 8f (0.0811, 0.3365, 0.9753).", "Another reference, in space group C2/c, lies 313 meV per atom above the crystal. It gives no polarisation, since it has no gap, or one under 0.15 eV, in r²SCAN+rVV10 (whose gaps are usually too narrow).", "The search found only far references, which take a large shear, or a shift of over 1.2 Å for some atom or 0.56 Å as a root mean square. A real crystal may well not switch by so long a route."]}, "run_times": {"this_property": ["The learned potential PET-OMat, screening of polarisation-switching paths (10 atoms, 3 paths): 20 s on 4 vCPUs (AMD EPYC).", "r²SCAN+rVV10 relaxation, 6 runs (10 atoms): from 18 s (60 k-points, 11 steps) to 37 s (60 k-points, 18 steps) on 16 vCPUs (AMD EPYC), summing to 2.8 min.", "Together these used 47 vCPU-minutes."]}}